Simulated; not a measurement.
{"formula": "Pd2Sb", "space_group": "Cmc2_1", "property": "Seebeck coefficient against doping and temperature", "of": {"carriers": "holes"}, "method": {"name": "Boltzmann equation at a constant relaxation time, on r²SCAN's bands with spin–orbit coupling", "program": "Our DFT code and BoltzTraP2 26.3.1", "known_error": "In our tests on six undoped semimetals at 300 K, it had the wrong sign in four, and missed the measured coefficients by 9 to 177 μV/K. In later tests with our DFT code on ScAs and WSi₂, whose bands overlap by over 1 eV, it had the right signs, and missed their small coefficients by up to 7 μV/K. Our only test on a doped crystal whose bands overlap by over 0.1 eV in r²SCAN was Cu₃SbSe₄, which is really a semiconductor, and there it missed measured coefficients by up to 340 μV/K. Our checks add no k-points between the lines that a note describes, so a value can occasionally be off by several times what they show, above all where many bands cross near an edge, as in a supercell."}, "notes": ["Each mass is that of one parabolic band with as many holes and the same conductivity or Seebeck coefficient. Those are of the holes alone, and count the undoped crystal's own among them.", "The values without an axis are for grains of all orientations side by side.", "While one sign of carrier conducts, the coefficient depends on how the relaxation time changes with energy, and not on its length. The second set of values has scattering in proportion to the density of states, which in doped crystals missed measurements by more, nearly always falling short, and sometimes had the wrong sign. Among undoped semimetals it had the measured sign in CoSi, NbP, NbAs, TaAs and ScAs, but on r²SCAN's bands not in Fe₂VAl.", "Doping only moves the Fermi level in the static crystal's bands, which is crude at 10²¹ per cm³. Phonon drag and polarons are left out, and whether the crystal can be so doped or so heated isn't calculated."], "caution": "Some of these results are doubtful; see the notes after them.", "structure": {"cell": {"a": 3.459, "b": 17.542, "c": 6.958}, "sites": [["Pd", "4a", 0, 0.0384, 0], ["Pd", "4a", 0, 0.1752, 0.3969], ["Pd", "4a", 0, 0.3298, 0.5506], ["Pd", "4a", 0, 0.4135, 0.1772], ["Sb", "4a", 0, 0.2048, 0.7768], ["Sb", "4a", 0, 0.4426, 0.806]], "relaxed_in": "r²SCAN", "starting_structure": "a calculated one from the Materials Project"}, "values": {"net_doping_per_cm3": [1e+18, 1e+19, 1e+20, 1e+21], "seebeck_coefficient_microvolt_per_K": {"300 K": [-1, -1, -2, 0], "600 K": [2, 2, 2, 7], "900 K": [8, 8, 8, 12]}, "seebeck_coefficient_with_scattering_by_density_of_states_microvolt_per_K": {"300 K": [-2, -2, -3, -6], "600 K": [-9, -9, -9, -12], "900 K": [-14, -14, -14, -16]}, "seebeck_coefficient_by_axis_microvolt_per_K": {"a": {"300 K": [-1, -1, -1, 1], "600 K": [2, 2, 2, 7], "900 K": [5, 5, 5, 12]}, "b": {"300 K": [4, 4, 4, 1], "600 K": [12, 12, 11, 10], "900 K": [20, 20, 20, 20]}, "c": {"300 K": [-8, -8, -8, -2], "600 K": [-7, -7, -6, 1], "900 K": [-1, -1, -1, 6]}}, "conductivity_over_relaxation_time_1e18_per_ohm_m_s": {"300 K": [190, 190, 190, 190], "600 K": [190, 190, 190, 200], "900 K": [200, 200, 200, 200]}, "conductivity_over_relaxation_time_by_axis_1e18_per_ohm_m_s": {"a": {"300 K": [230, 230, 230, 230], "600 K": [240, 240, 240, 240], "900 K": [240, 240, 240, 250]}, "b": {"300 K": [180, 180, 180, 180], "600 K": [180, 180, 180, 180], "900 K": [180, 180, 180, 190]}, "c": {"300 K": [170, 170, 160, 150], "600 K": [170, 170, 170, 160], "900 K": [170, 170, 170, 170]}}, "undoped_seebeck_coefficient_microvolt_per_K": {"300 K": -1, "600 K": 2, "900 K": 8}, "undoped_seebeck_coefficient_with_scattering_by_density_of_states_microvolt_per_K": {"300 K": -2, "600 K": -9, "900 K": -14}, "undoped_seebeck_coefficient_by_axis_microvolt_per_K": {"a": {"300 K": -1, "600 K": 2, "900 K": 5}, "b": {"300 K": 4, "600 K": 12, "900 K": 20}, "c": {"300 K": -8, "600 K": -7, "900 K": -1}}, "undoped_conductivity_over_relaxation_time_1e18_per_ohm_m_s": {"300 K": 190, "600 K": 190, "900 K": 200}, "undoped_conductivity_over_relaxation_time_by_axis_1e18_per_ohm_m_s": {"a": {"300 K": 230, "600 K": 240, "900 K": 240}, "b": {"300 K": 180, "600 K": 180, "900 K": 180}, "c": {"300 K": 170, "600 K": 170, "900 K": 170}}, "undoped_carriers_of_each_sign_per_cm3": {"300 K": 1.1e+21, "600 K": 1.2e+21, "900 K": 1.3e+21}, "fermi_level_below_the_valence_band_top_eV": {"300 K": [0.52, 0.52, 0.53, 0.59], "600 K": [0.52, 0.52, 0.53, 0.59], "900 K": [0.51, 0.51, 0.52, 0.58]}, "conductivity_mass_in_electron_masses": {"300 K": [0.36, 0.36, 0.37, 0.39], "600 K": [0.38, 0.38, 0.38, 0.41], "900 K": [0.4, 0.4, 0.41, 0.44]}, "seebeck_mass_in_electron_masses": {"300 K": [1.0, 1.1, 1.1, 1.4], "600 K": [1.1, 1.2, 1.2, 1.4], "900 K": [1.2, 1.2, 1.2, 1.4]}, "highest_power_factor_over_relaxation_time_1e10_W_per_m_K2_s": {"300 K": null, "600 K": 0.84, "900 K": 3.1}, "doping_at_that_power_factor_per_cm3": {"300 K": null, "600 K": 1e+21, "900 K": 1e+21}, "seebeck_coefficient_at_that_power_factor_microvolt_per_K": {"300 K": null, "600 K": 7, "900 K": 12}, "overlap_of_these_bands_eV": 0.92}, "ground_state": {"method": "r²SCAN", "program": "our DFT code", "energy_above_hull_meV_per_atom": 0, "magnetic_order": "none"}, "notes_on_the_results": {"notes": ["The undoped crystal's own electrons and holes change the coefficient by 10 μV/K or more up to 10²¹ per cm³ at 300 K, up to 10²¹ at 600 K and up to 10²¹ at 900 K, and the second set's often at heavier doping and lower temperature too. Those values, of which some even have their sign reversed, hang on the overlap, and on giving electrons and holes the same relaxation time. HSE06 gives these bands no gap.", "The bands have an overlap of 0.92 eV, against an overlap of 0.75 eV without spin–orbit coupling. A narrow gap or an overlap can change much with the method, and these results with it.", "Within 0.3 eV of their top, the valence bands have maxima at a point near k = (0.2, 0, 0.4) (4 valleys) and at a point near k = (0.19, 0, 0.5) (2 valleys, 0.17 eV lower). Here k is in the reciprocal axes of the conventional cell. Valleys with a barrier of under 15 meV between them count as one. Where two bands cross, the interpolation can make the crossing look like a valley.", "The sums count the calculated bands' states within 1.2 eV of the band edges, with BoltzTraP2's limit on the Fermi function's argument (fd._FD_XMAX) set to 60. For the second set, our script finds the mean squared velocity at each energy in bins of 0.005 meV, on up to eight randomly shifted k-meshes.", "BoltzTraP2 interpolated the bands from 2,218 k-points that symmetry leaves distinct, and misses further points in and around the overlap by about 3 meV. The crystal's lattice planes lie up to 8.8 Å apart, so each k-point near a band edge was put on a line of 16 across the zone, at right angles to those planes. As a check, the sums were repeated with lines of half as many, and with a Fourier series that is smoother from one line to the next, and on a coarser mesh of the interpolated bands, each time with other random shifts. That changes the given tables of Seebeck coefficients and conductivities by 2% or less, with a coefficient's size taken as at least 86 μV/K and at most 500. Any that it changes by over 5%, or doesn't give, is null, as is an axis's coefficient wherever its conductivity is. So is any mass or power factor that rests on one, or itself changes by over 10%, or whose best doping isn't settled.", "If the real crystal has a gap, even HSE06 may leave it too narrow or closed, since the structure was relaxed without one, which can move the bonds that set it.", "The undoped values hang on the overlap, and the coefficient above all on the assumption that electrons and holes have the same relaxation time. At 600 and 900 K the two sets disagree even in its sign, so the bands alone don't settle it.", "The highest power factor is sought among the dopings of 10¹⁷ to 10²¹ per cm³ that give the coefficient the carriers' own sign, and leave the Fermi level within 0.5 eV of the overlap. At 600 and 900 K it is still rising at one of those limits. At 600 and 900 K its coefficient is under 100 μV/K in size, so the carriers' own conduction of heat would leave a poor thermoelectric.", "The remaining notes are on the crystal's structure and ground state.", "An estimate puts this formula's other structure higher. It rests on a stored DFT result in ABINIT's r²SCAN, shifted by a fit to the scale of our DFT code's r²SCAN. Only the shift depends on a structure that a learned potential relaxed."]}, "run_times": {"this_property": ["Our DFT code, r²SCAN+SOC single point with band energies, 7 runs (12 atoms, 240 k-points): from 54 s (bands at 51 k-points) to 1.9 min (bands at 142 k-points) on 16 vCPUs (AMD EPYC), summing to 11 min.", "Our DFT code, r²SCAN+SOC single point with band energies, 8 runs (12 atoms, 240 k-points): from 2.8 min (bands at 176 k-points) to 8.5 min (bands at 175 k-points) on 16 vCPUs (Intel Xeon), summing to 38 min.", "BoltzTraP2, band interpolation and Boltzmann transport, 4 runs (12 atoms, 24 bands): from 82 s to 3.2 min (both of those: 2,218 irreducible k-points) on 4 vCPUs, summing to 9.4 min.", "BoltzTraP2, band interpolation and search for valleys (12 atoms, 24 bands, 818 irreducible k-points): 26 s on 4 vCPUs (Intel Xeon).", "Together these used 14 vCPU-hours."]}}